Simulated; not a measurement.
{"molecule": "ZnI", "what": "The cross section and rate for the ionisation of zinc monoiodide by electrons, with its polarisability, in the gas", "formula": "IZn", "about": "Each species is calculated as one molecule in vacuum, in its lowest form found. Molecules are chosen to fill series, and some have never been made.", "series": ["The ions of MI, in the gas", "The ions of ZnX, in the gas"], "method": {"structure": "The lowest form found of the neutral, a doublet, from starts that the learned potential OrbMol-v2 proposed. It was relaxed in ωB97X-D3(BJ), in PySCF.", "cross_section": "The binary-encounter-Bethe (BEB) model of Kim and Rudd (Phys. Rev. A 50, 3954), a formula with no fitted constant, on the binding and kinetic energies of Hartree–Fock orbitals from PySCF 2.15.1. Those are in def2-TZVP. The level with the largest share (97%) of the orbital that ωB97X-D3(BJ)'s ion lacks is moved to ωB97M-V's vertical ionisation energy, as is any that lies above that, and the others keep Hartree–Fock's energies, which are often too deep. The rates depend strongly on those levels, so they're rougher than the peak. It's the total over all the ions that a collision gives, but leaves out excitation followed by autoionisation. Orbitals of like energies are listed together. Atoms beyond Ne have that basis uncontracted, and SBKJC core potentials, after Huo and Kim (Chem. Phys. Lett. 319, 576). Ionisation from those cores is left out.", "on_G₀W₀'s_levels": "The same sum, on ωB97X-D3(BJ)'s orbitals in that basis, with their binding energies from PySCF's G₀W₀ (density-fitted, by analytic continuation), and with no level moved. Each estimates a band of the photoelectron spectrum, without spin–orbit coupling, though beyond about 20 eV a real band often breaks up into satellites. Levels that DFT puts deeper than 40 eV only keep DFT's energies, and are marked so. A level's make-up is Löwdin's, in the free atoms' orbitals. Each spin has levels of its own, which only roughly stand for the ion's multiplets.", "dipole_and_polarisability": "ωB97M-V without its VV10 term, in PySCF, with all electrons in x2c-TZVPPall and diffuse functions. The polarisability is the electronic part alone, from the dipole in small static fields."}, "checks_against_measurements": ["On 13 measured peak cross sections of main-group molecules (etchants, CO2 and halides of Si, Ga, Ge and Sn), BEB on Hartree–Fock's levels is off by a mean of 1.54 Å² (20.6%), and it misses the limits that were set beforehand (20% in values, 50% in their differences, and 85% of those with the right sign). Its mean signed error is -9.8%, and its largest is 3.71 Å². Its differences between related molecules are 38% off, and 10 of the 11 that are clearly not zero have the right sign. On those 13, BEB on G₀W₀'s levels is off by 22.7%, and misses the limits too. On 7 more (alcohols, oxides of nitrogen and C2H2), which are too few to judge, the two are off by 12.5% and 20.6%, or 16.1% and 19.5% with a rough value for SiMe4.", "The rates, and the cross sections away from the peak, aren't checked.", "On 240 measured photoelectron bands up to 20 eV, of 50 small closed-shell molecules with no metal (matched in order), G₀W₀ is off by a mean of 0.24 eV (1.6%) and at most 1.0 eV, which passes the limit of 3% that was set beforehand. On 58 measured first bands of closed shells, many with heavy atoms, G₀W₀ is off by a mean of 0.15 eV (1.3%) and at most 0.5 eV, which passes the limit of 3% that was set beforehand. Radicals' aren't checked.", "On 16 measured polarisabilities (of hydrides, halides, three metallocenes and OsO4), ωB97M-V is off by a mean of 0.31 Å³ (3.6%), which passes the limit of 6% that was set beforehand, as do its trends. It had no case like this one, so this counts as unchecked."], "vertical_ionisation_energy_eV": {"ωB97M-V": 8.33, "PBE0-D3(BJ)": 8.38, "r²SCAN-D4": 8.55, "B2GP-PLYP-D3(BJ)": 8.31, "CCSD(T)": 8.28}, "Hartree–Fock_orbitals_[binding_eV,kinetic_eV,electrons]": [[8.5, 14.7, 1, "moved to the ionisation energy"], [9.9, 13.7, 4], [11.3, 16.2, 1], [12.3, 15.9, 1], [22.3, 232.2, 2], [22.7, 302.1, 8], [23.8, 88.3, 1], [24.1, 65.9, 1], [107.4, 151.1, 6], [159.6, 79.2, 2]], "BEB_cross_section_Å²": {"10 eV": 0.313, "12 eV": 1.5, "15 eV": 3.31, "20 eV": 5.42, "30 eV": 7.54, "50 eV": 8.63, "70 eV": 8.47, "100 eV": 7.81, "200 eV": 5.97, "500 eV": 3.59, "1000 eV": 2.24}, "its_peak": {"eV": 54, "Å²": 8.64}, "BEB_rate_coefficient_for_Maxwellian_electrons_m³_per_s": {"kT = 2 eV": {"value": 6.8e-16, "with_the_methods'_highest_and_lowest_ionisation_energies": [6.4e-16, 6.9e-16]}, "kT = 3 eV": {"value": 4.3e-15, "with_the_methods'_highest_and_lowest_ionisation_energies": [4.2e-15, 4.4e-15]}, "kT = 5 eV": {"value": 2.1e-14, "with_the_methods'_highest_and_lowest_ionisation_energies": [2.1e-14, 2.2e-14]}, "kT = 10 eV": {"value": 8.4e-14, "with_the_methods'_highest_and_lowest_ionisation_energies": [8.3e-14, 8.5e-14]}}, "on_G₀W₀'s_levels": {"G₀W₀_levels_[binding_eV,kinetic_eV,electrons,make-up]": [[8.4, 17.5, 1, "54% Zn 4s, 36% I 5p"], [9.7, 15.2, 4, "98% I 5p"], [11.2, 18.9, 1, "67% I 5p, 26% Zn 4s"], [12.0, 20.4, 1, "57% I 5p, 37% Zn 4s"], [17.9, 300.9, 10, "99% Zn 3d"], [20.7, 15.2, 2, "92% I 5s"], [91.3, 150.4, 6, "100% Zn 3p", "DFT's"], [138.6, 78.8, 2, "100% Zn 3s", "DFT's"]], "BEB_cross_section_Å²": {"10 eV": 0.363, "12 eV": 1.54, "15 eV": 3.33, "20 eV": 5.45, "30 eV": 7.91, "50 eV": 9.22, "70 eV": 9.13, "100 eV": 8.49, "200 eV": 6.58, "500 eV": 4.0, "1000 eV": 2.52}, "its_peak": {"eV": 56, "Å²": 9.26}, "BEB_rate_coefficient_for_Maxwellian_electrons_m³_per_s": {"kT = 2 eV": 6.9e-16, "kT = 3 eV": 4.4e-15, "kT = 5 eV": 2.2e-14, "kT = 10 eV": 8.8e-14}, "agreement": "Its first level, at 8.38 eV, is within 1% of ωB97M-V's vertical ionisation energy without its spin–orbit shift. Its peak is 7% above that on Hartree–Fock's levels, and its rate at kT = 3 eV is 2% above theirs."}, "in_ωB97M-V": {"dipole_moment_D": 2.27, "mean_polarisability_Å³": 10.6}, "atoms_in_ωB97X-D3(BJ)_Å": "Zn 0.000 0.000 0.000; I 0.053 0.876 2.321", "run_times": ["ωB97X-D3(BJ) relaxations of a neutral species, with its vibrations, and its single points in four functionals and with spin–orbit coupling, and its ions at that structure, its Hartree–Fock orbitals and its dipole in small fields, in PySCF (2 atoms): 129 s on 4 vCPUs (AMD EPYC).", "ωB97X-D3(BJ) single points of a neutral and its cation, with the neutral's Hartree–Fock orbitals and G0W0 levels, in PySCF (2 atoms): 23 s on 4 vCPUs (AMD EPYC)."]}